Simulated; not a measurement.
{"formula": "Tl2Au2UTe4", "space_group": "C2/m", "property": "magnetic ground state among collinear orders", "method": {"name": "r²SCAN+rVV10", "program": "dft", "known_error": "On compounds of Ce, Yb and the actinides in our tests, it told rightly whether a magnet has a net moment or is an antiferromagnet in 29 of 41, and gave moments to 30 of 43 that have no magnetic order. Its competing phases and elements may have used any of our builds. Put on one zero, their energies agreed within 0.13 meV per atom in nine of ten, but about one magnetic run in fifty ended in another state."}, "notes": ["The moments are spins alone, and a site's is that within a sphere whose radius is about 0.4 of its atom's shortest bond.", "A label such as Te1 counts that element's sites, in the structure's order.", "The values with spin–orbit coupling rest on a further run, with no atom moved and the spins started along c. All the others leave it out. A small change in an actinide's spin doesn't show that the coupling matters little.", "A partly filled 5f shell has several states in r²SCAN, and a calculation can end in one that is up to 0.1 eV per atom above the lowest, with another gap and another ranking of the magnetic orders.", "The moments on uranium are the spins alone, without the orbital moment, which opposes the spin and is usually as large or larger. The real moments on uranium, and their order, may be quite different, or they may vanish.", "The fillings of the 5f orbitals in these states weren't compared, so some of the difference between them may not be a coupling of the spins.", "Without spin–orbit coupling, a narrow gap in r²SCAN+rVV10 of a compound of Sb, Te, Hg or Tl can be too wide as well as too narrow."], "caution": "Some of these results are doubtful; see the notes after them.", "structure": {"cell": {"a": 15.63, "b": 4.353, "c": 8.515, "beta": 110.16}, "sites": [["Tl", "4i", 0.1322, 0, 0.5822], ["Au", "4i", 0.3189, 0, 0.0062], ["U", "2a", 0, 0, 0], ["Te", "4i", 0.202, 0, 0.2136], ["Te", "4i", 0.4873, 0, 0.2507]], "relaxed_in": "r²SCAN+rVV10", "starting_structure": "a calculated one from the Alexandria database"}, "values": {"magnetic_order": "antiferromagnetic", "kind_of_order_is_decided_in_this_method": true, "net_moment_μB_per_formula_unit": 0.0, "site_moments_μB": {"U": [2.23, -2.23], "Te1": [0.04, -0.04], "Te2": [0.04, -0.04]}, "with_spin_orbit": {"sizes_of_spin_moments_μB": {"U": 2.07}}, "without_it_on_the_same_k_points": {"sizes_of_spin_moments_μB": {"U": 2.23}}, "list_of_orders": [{"order": "the ground state's order (spins opposed in none of the U–U pairs at 4.35 Å, all at 8.11 Å and none at 8.51 Å)", "energy_meV_per_magnetic_atom": -6.4}, {"order": "spins opposed in none of the U–U pairs at 4.35 Å, all at 8.11 Å and half at 8.51 Å", "energy_meV_per_magnetic_atom": -6.2}, {"order": "spins opposed in none of the U–U pairs at 4.35 Å, all at 8.11 Å and all at 8.51 Å", "energy_meV_per_magnetic_atom": -5.8}, {"order": "spins opposed in all of the U–U pairs at 4.35 Å, half at 8.11 Å and all at 8.51 Å", "energy_meV_per_magnetic_atom": -1.6}, {"order": "parallel spins", "energy_meV_per_magnetic_atom": 0}]}, "ground_state": {"method": "r²SCAN+rVV10", "program": "dft", "energy_above_hull_meV_per_atom": 12}, "notes_on_the_results": {"notes": ["By their coarse meshes of k-points, the list's energies can be several meV off.", "Spins are parallel out to 4.35 Å, and opposed in all of the U–U pairs at 8.11 Å and in none at 8.51 Å. The spins form alternating (100) layers, 7.3 Å apart.", "This is the lowest state found from eight collinear starts. The list's distances and energies, per U, are from rougher runs with fewer k-points, on the structure relaxed from parallel spins. With the full k-points, this state lies 21 meV per U below parallel spins. Relaxing the crystal in its magnetic order failed or led to another order, so its structure is not its own minimum. The list leaves out further states, from −1.4 up.", "The ground state's band edges weren't searched for again with spin–orbit coupling, so its gap with that may be too wide."]}}